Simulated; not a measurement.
{"formula": "RuBrCl5", "space_group": "C2/c", "property": "magnetic ground state among collinear orders", "method": {"name": "r²SCAN+rVV10", "program": "dft", "known_error": "On insulators without a U in our tests, it told rightly whether a magnet has a net moment or is an antiferromagnet in 124 of 135, missed measured ordered moments by 0.4 μB on average, and gave an order to 9 of 22 that really have none. Its competing phases and elements may have used any of our builds. Put on one zero, their energies agreed within 0.13 meV per atom in nine of ten, but about one magnetic run in fifty ended in another state."}, "notes": ["The moments are spins alone, and a site's is that within a sphere whose radius is about 0.4 of its atom's shortest bond. That holds only a third to three quarters of a 4d or 5d ion's spin.", "A label such as Cl3 counts that element's sites, in the structure's order.", "Without a U, the gap in r²SCAN+rVV10 of a compound with moments on an open d shell can be several times too narrow."], "caution": "Some of these results are doubtful; see the notes after them.", "structure": {"cell": {"a": 11.275, "b": 7.883, "c": 8.486, "beta": 109.84}, "sites": [["Ru", "4a", 0, 0, 0], ["Br", "4b", 0, 0.5, 0], ["Cl", "4e", 0, 0.1375, 0.25], ["Cl", "8f", 0.0961, 0.2469, 0.9446], ["Cl", "8f", 0.1949, 0.105, 0.6329]], "relaxed_in": "r²SCAN+rVV10", "starting_structure": "a calculated one from the Alexandria database"}, "values": {"magnetic_order": "antiferromagnetic", "kind_of_order_is_decided_in_this_method": true, "net_moment_μB_per_formula_unit": 0.0, "site_moments_μB": {"Ru": [1.2, -1.2], "Cl3": [0.18, -0.18]}, "list_of_orders": [{"order": "the ground state's order (spins opposed in all of the Ru–Ru pairs at 4.24 Å and all at 6.88 Å)", "energy_meV_per_magnetic_atom": -7.6}, {"order": "spins opposed in half of the Ru–Ru pairs at 4.24 Å and all at 6.88 Å", "energy_meV_per_magnetic_atom": -5.3}, {"order": "spins opposed in all of the Ru–Ru pairs at 4.24 Å and none at 6.88 Å", "energy_meV_per_magnetic_atom": -4.7}, {"order": "spins opposed in none of the Ru–Ru pairs at 4.24 Å and all at 6.88 Å", "energy_meV_per_magnetic_atom": -2.9}, {"order": "parallel spins", "energy_meV_per_magnetic_atom": 0}]}, "ground_state": {"method": "r²SCAN+rVV10", "program": "dft", "energy_above_hull_meV_per_atom": 17}, "notes_on_the_results": {"notes": ["By their coarse meshes of k-points, the list's energies can be several meV off.", "Spins are opposed in all of the Ru–Ru pairs at 4.24 Å. The spins form alternating (1 0 −1) layers, 3.9 Å apart.", "This is the lowest state found from 11 collinear starts. The list's distances and energies, per Ru, are from rougher runs with fewer k-points, on the structure relaxed from parallel spins. With the full k-points, and relaxed only where that promised a gain, this state lies 7.6 meV per Ru below parallel spins. Relaxing this order promised next to no gain, so its structure is the one to which the parallel start relaxed. The list leaves out further states, from −2.6 up.", "The ground state leaves out spin–orbit coupling, which is strong on Ru, and can change or remove the moments, and with them the order and any gap."]}}